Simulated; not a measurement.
{"formula": "DyZn5", "space_group": "P6/mmm", "property": "phonon-limited electrical resistivity", "method": {"name": "Harmonic phonons and their coupling to the electrons by linear response in r²SCAN, without spin–orbit coupling, and then the Boltzmann equation, whose result our own script scales to the converged plasma energy", "program": "our DFT code", "known_error": "In our tests it gave 0.35 to 1.6 times the measured resistivities of 37 compounds, and typically 0.85 times, but no crystal in those tests has 4f moments."}, "notes": ["The mesh of phonons stands for a supercell 12 Å wide. The electrons' smearing of 0.4 eV, with which the phonons were calculated, can hide a weak charge-density wave. For the sums over the Fermi surface, the phonons and their coupling were interpolated onto a much denser mesh.", "The resistivity that is given without an axis is the inverse of the conductivity's mean over directions, the mean free path is a mean too, and the plasma energy a root mean square.", "The 4f moments of Dy, which would scatter the carriers too, are left out.", "In our tests on 20 superconductors, λ in r²SCAN was typically 1.5 times the value inferred from experiment.", "The remaining notes are on the crystal's structure and ground state.", "Dy is calculated as trivalent, with its 4f electrons held in the core, so their moment and levels are left out. Its PAW file is pslibrary's, regenerated with an added f projector that was set by agreement with VASP."], "caution": "Some of these results are doubtful; see the notes after them.", "structure": {"cell": {"a": 5.257, "c": 4.123}, "sites": [["Dy", "1a", 0, 0, 0], ["Zn", "2c", "1/3", "2/3", 0], ["Zn", "3g", 0.5, 0, 0.5]], "relaxed_in": "r²SCAN", "starting_structure": "a calculated one from the Materials Project"}, "values": {"resistivity_300K_microohm_cm": 18, "resistivity_by_axis_300K_microohm_cm": {"a": 21, "c": 13}, "resistivity_rise_300K_percent_per_K": 0.35, "resistivity_77K_microohm_cm": 3.5, "resistivity_of_8nm_wire_along_best_of_three_axes_300K_microohm_cm": 22, "current_weighted_mean_free_path_300K_nm": 8.7, "drude_lifetime_300K_fs": 9.8, "electronic_thermal_conductivity_by_wiedemann_franz_300K_W_per_m_K": 42, "plasma_energy_eV": 5.3, "plasma_energy_by_axis_eV": {"a": 5.0, "c": 5.8}, "root_mean_square_fermi_speed_1e6_m_per_s": 0.79, "states_of_both_spins_at_fermi_level_per_eV_per_atom": 0.29, "electron_phonon_coupling_lambda": 0.43, "transport_electron_phonon_coupling": 0.43, "phonon_energy_below_which_half_of_the_transport_coupling_lies_meV": 11, "phonon_energy_below_which_half_of_the_resistivity_at_77K_lies_meV": 9.4}, "ground_state": {"method": "r²SCAN", "program": "our DFT code", "energy_above_hull_meV_per_atom": 0, "magnetic_order_without_4f_moments": "none"}, "notes_on_the_results": {"notes": ["In μΩ cm, the resistivity is 1207 times the transport coupling, λ_tr, over the square of the plasma energy in eV, times 0.98 for how fully 300 K excites the phonons, and times 0.98 for the rest: the current favours the states that scatter least, and the bands change within kT of the Fermi level. The rise with temperature and the value at 77 K are by Ziman's formula, which at 77 K lay 10 to 80% above the full Boltzmann equation in our tests.", "The wire is a square one along c, the best of three directions at right angles, whose walls scatter every electron diffusely. Wires in other directions may differ: in our two tests on cubic metals, they gave up to 7% more in NiAl, and about twice as much in ReO₃.", "The mean free path isn't scaled to the converged plasma energy, and its convergence with the mesh for the Fermi surface wasn't checked. With an eighth of the points on the mesh for the Fermi surface, the resistivity comes out within 1%, and the wire's differs by under 1%. The full mesh's density of states is within 3% of the converged one. The phonons' own mesh wasn't refined. The phonons were calculated directly at none of the wavevectors that would double the primitive cell, so an instability there could be missed.", "The remaining notes are on the crystal's structure and ground state.", "Learned potentials relaxed some other structures of this formula and put them higher, and DFT didn't calculate them, so one may still be lower."]}, "run_times": {"this_property": ["Our DFT code, r²SCAN single point, 2 runs (6 atoms): 8 s (150 k-points) and 16 s (1,200 k-points) on 4 vCPUs (Intel Xeon).", "Our DFT code, r²SCAN relaxation (6 atoms, 441 k-points, 4 steps): 14 s on 4 vCPUs (Intel Xeon).", "Our DFT code, r²SCAN DFPT electron–phonon coupling with its ground state, Boltzmann resistivity and Eliashberg equations (6 atoms, 9×9×9 k-mesh, 3×3×3 q-mesh, 20×20×20 fine k- and q-mesh): 3.6 min on 60 vCPUs (AMD EPYC).", "Together these used 3.7 vCPU-hours."]}}